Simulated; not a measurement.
{"formula": "V4Cr3Ir", "space_group": "P4/mmm", "property": "magnetic ground state among collinear orders", "method": {"name": "r²SCAN", "program": "dft", "known_error": "On metals of V to Ni other than oxides and halides in our tests, it told rightly whether a magnet has a net moment or is an antiferromagnet in 82 of 96, made strong magnets' net moments 14% too large on average, and gave moments to 13 of 22 that have no magnetic order. Its competing phases and elements may have used any of our builds. Put on one zero, their energies agreed within 0.13 meV per atom in nine of ten, but about one magnetic run in fifty ended in another state."}, "notes": ["The moments are spins alone, and a site's is that within a sphere whose radius is about 0.4 of its atom's shortest bond.", "A label such as Cr1 counts that element's sites, in the structure's order.", "The values with spin–orbit coupling rest on a further run, with no atom moved and the spins started along c. All the others leave it out.", "Moments that are too large can reverse the polarisation's sign, as they do in iron.", "r²SCAN puts the magnetic metals Cr, Fe and Co too low in energy beside many of their compounds, so one that has been made can seem unstable, most of all where that element is among its competing phases.", "In our tests r²SCAN made most magnetic metals' net moments too large, a few by over half. A weak moment can be several times too large, and even a large one may not be real."], "caution": "Some of these results are doubtful; see the notes after them.", "structure": {"cell": {"a": 4.181, "c": 5.925}, "sites": [["V", "4i", 0, 0.5, 0.2438], ["Cr", "1a", 0, 0, 0], ["Cr", "1b", 0, 0, 0.5], ["Cr", "1c", 0.5, 0.5, 0], ["Ir", "1d", 0.5, 0.5, 0.5]], "relaxed_in": "r²SCAN", "starting_structure": "a calculated one from the Alexandria database"}, "values": {"magnetic_order": "ferrimagnetic", "kind_of_order_is_decided_in_this_method": true, "net_moment_μB_per_formula_unit": 0.68, "magnetisation_T": 0.076, "site_moments_μB": {"V": -1.04, "Cr1": 1.6, "Cr2": 1.75, "Cr3": 1.54, "Ir": 0.24}, "spin_polarisation_at_fermi_level_percent": -47, "with_spin_orbit": {"sizes_of_spin_moments_μB": {"V": 1.04, "Cr": {"from": 1.54, "to": 1.75}, "Ir": 0.23}, "net_spin_moment_μB_per_formula_unit": 0.69}, "without_it_on_the_same_k_points": {"sizes_of_spin_moments_μB": {"V": 1.04, "Cr": {"from": 1.55, "to": 1.76}, "Ir": 0.23}, "net_spin_moment_μB_per_formula_unit": 0.7}, "list_of_orders": [{"order": "the ground state's order (spins opposed in all of the Cr1–V pairs at 2.54 Å)", "energy_meV_per_magnetic_atom": 0}, {"order": "no moments", "energy_meV_per_magnetic_atom": 57}]}, "ground_state": {"method": "r²SCAN", "program": "dft", "energy_above_hull_meV_per_atom": 42}, "notes_on_the_results": {"notes": ["By their coarse meshes of k-points, the list's energies can be several meV off.", "The polarisation is averaged over about 0.1 eV, and is negative since it favours the minority spin.", "Spins are opposed in all of the Cr1–V pairs at 2.54 Å and in all of the Cr3–V pairs at 2.54 Å.", "This is the lowest state found from 41 collinear starts. The list's distances and energies, per V or Cr atom, are from rougher runs with fewer k-points, on the structure relaxed from parallel spins. Some spins of a parallel start turned over by themselves, so there is no relaxed parallel state to compare with."]}}